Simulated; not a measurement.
{"series": "H2O* + O* → 2 OH* on TaSi₂(10-12)", "what_changes": "the layer that covers the face", "about": "These values are gathered from the members' own records, and the series may have further members that aren't given here. A pair of members is compared in the methods that have both. The methods disagree on it if two put it in opposite orders, each by more than any stated margin, and it's otherwise too close to tell if one is within that margin. Signs are counted likewise. A percentage is null where the mean size is within the margin. Agreement between methods doesn't show that they're right.", "quantities": [{"quantity": "the top above the reactants, in eV", "methods_and_checks": ["Plane-wave PAW DFT. rev-vdW-DF2 made the structures and vibrations, from starts that learned potentials proposed, and r²SCAN+rVV10, optB88-vdW and RPBE are single points on those structures. optB88-vdW is close kin to rev-vdW-DF2, so their agreement shows little. RPBE has no dispersion, so it binds large fragments too weakly, to the slab and to each other. A star marks what is adsorbed. Energies are electronic, with no zero-point energy unless they say so. PET-MAD ran with D3 dispersion. A covered cell keeps its whole layer, and no barrier to getting through that is counted. Against 15 barriers of small molecules on Ru, Rh, Ir and NiAl, derived from measurements (three are those of functionals that match molecular beams, one of them RPBE), the mean absolute error was 0.41 eV (46% of the mean size) in rev-vdW-DF2, 0.50 (55%) in r²SCAN+rVV10, 0.35 (39%) in optB88-vdW and 0.16 (18%) in RPBE. On average rev-vdW-DF2 put the 7 from the gas 0.56 eV (77%) too low, the 5 splittings on the surface 0.29 eV (31%) too low and the 3 recombinations 0.28 eV (22%) too high. In rev-vdW-DF2, 29 differences between them of over 0.2 eV (0.87 on average) were 58% off, and 86% had the right sign. So rev-vdW-DF2 missed our pass mark (0.2 eV and 25%, with differences under 50% off and 85% right in sign). RPBE met it. Trends between faces are barely tested. No measured case had a halogen, a precursor or a large ligand, or was on Mo or a silicide. That check is of clean faces. Among spectators only two values were checked, water's binding among O on Ru and CO's barrier to burning among O on Rh (with 0.44 of a layer, against the measured 0.5), and the mean absolute error was 0.18 eV (20% of the mean size) in rev-vdW-DF2, 0.33 (37%) in r²SCAN+rVV10, 0.18 (21%) in optB88-vdW and 0.27 (30%) in RPBE. These are too few for a pass."], "members": [{"member": "none", "rev-vdW-DF2": 0.13, "r²SCAN+rVV10": 0.17, "optB88-vdW": 0.21, "RPBE": 0.22}, {"member": "O*, 18 in the cell, or 11.8 a nm²", "note": "Its own record lists doubts. ", "rev-vdW-DF2": 0.49, "r²SCAN+rVV10": 0.6, "optB88-vdW": 0.43, "RPBE": 0.75}], "agreement": {"margin": 0.05, "all methods but RPBE": {"on_each_member's_sign": {"agree": 2, "disagree": 0}, "on_each_pair's_order": {"agree": 1, "disagree": 0}}, "all methods": {"on_each_member's_sign": {"agree": 2, "disagree": 0}, "on_each_pair's_order": {"agree": 1, "disagree": 0}}, "r²SCAN+rVV10 against rev-vdW-DF2": {"on_each_member's_sign": {"agree": 2, "disagree": 0}, "on_each_pair's_order": {"agree": 1, "disagree": 0}, "mean_difference": 0.075, "mean_absolute_difference_as_percent_of_the_mean_size": 24.2, "mean_absolute_difference_in_changes_between_members_as_percent_of_their_mean_size": 19.4}, "optB88-vdW against rev-vdW-DF2": {"on_each_member's_sign": {"agree": 2, "disagree": 0}, "on_each_pair's_order": {"agree": 1, "disagree": 0}, "mean_difference": 0.01, "mean_absolute_difference_as_percent_of_the_mean_size": 22.6, "mean_absolute_difference_in_changes_between_members_as_percent_of_their_mean_size": 38.9}, "RPBE against rev-vdW-DF2": {"on_each_member's_sign": {"agree": 2, "disagree": 0}, "on_each_pair's_order": {"agree": 1, "disagree": 0}, "mean_difference": 0.175, "mean_absolute_difference_as_percent_of_the_mean_size": 56.5, "mean_absolute_difference_in_changes_between_members_as_percent_of_their_mean_size": 47.2}}}]}